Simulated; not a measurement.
{"formula": "Pd8Pt2Al", "space_group": "C2/m", "property": "electric field gradients and quadrupole couplings", "method": {"name": "r²SCAN", "program": "our DFT code", "known_error": "These runs use's own PAW data, which differ from the ground state's."}, "notes": ["The gradients are for atoms at rest. Vzz is the tensor's principal value of largest size. A coupling is the size of eQVzz/h, for the isotope's tabulated quadrupole moment Q (Stone, IAEA, INDC(NDS)-0833, 2021). A site's number counts its element's sites in the structure's order.", "Spin–orbit coupling is left out, which can move the gradients at and beside Pt. In our tests it moved some heavy elements' by next to nothing, and Bi's in Bi₂Se₃ by over half.", "We haven't compared a gradient at Pt with measurement, so the known error doesn't cover it."], "caution": "Some of these results are doubtful; see the notes after them.", "structure": {"cell": {"a": 14.044, "b": 3.911, "c": 6.133, "beta": 104.99}, "sites": [["Pd", "4i", 0.089, 0, 0.4431], ["Pd", "4i", 0.1798, 0, 0.9081], ["Pd", "4i", 0.3665, 0, 0.8256], ["Pd", "4i", 0.4558, 0, 0.269], ["Pt", "4i", 0.2753, 0, 0.368], ["Al", "2a", 0, 0, 0]], "relaxed_in": "r²SCAN", "starting_structure": "a calculated one from the Alexandria database"}, "values": {"sites": {"Pd1": {"Vzz_1e21_V_per_m2": 2.07, "asymmetry": 0.39, "isotope": "105Pd", "quadrupole_coupling_size_MHz": 33.1, "highest_NQR_line_MHz": 9.65}, "Pd2": {"Vzz_1e21_V_per_m2": 0.95, "asymmetry": 0.14, "isotope": "105Pd", "quadrupole_coupling_size_MHz": 15.2, "highest_NQR_line_MHz": 4.55}, "Pd3": {"Vzz_1e21_V_per_m2": 1.96, "asymmetry": 0.41, "isotope": "105Pd", "quadrupole_coupling_size_MHz": 31.3, "highest_NQR_line_MHz": 9.11}, "Pd4": {"Vzz_1e21_V_per_m2": 0.82, "asymmetry": 0.14, "isotope": "105Pd", "quadrupole_coupling_size_MHz": 13.0, "highest_NQR_line_MHz": 3.89}, "Pt": {"Vzz_1e21_V_per_m2": -4.54, "asymmetry": 0.05, "Vzz_axis": "at 86° to its shortest bond (to Pt)"}, "Al": {"Vzz_1e21_V_per_m2": -0.3, "asymmetry": 0.03, "isotope": "27Al", "quadrupole_coupling_size_MHz": 1.05, "highest_NQR_line_MHz": 0.314}}}, "ground_state": {"method": "r²SCAN", "program": "our DFT code", "energy_above_hull_meV_per_atom": 8, "magnetic_order": "none"}, "notes_on_the_results": {"notes": ["By Löwdin's projections in our DFT code, Pt's d orbitals hold 8.98 electrons, and dxy + dx²−y² − (dxz + dyz)/2 − dz² is −0.08, with z along the axis of Vzz. These counts move charge from anions to cations, so they compare only between sites with like neighbours, and to about 0.03 electron. A positive imbalance makes Vzz more positive, but uneven p orbitals, which aren't counted, often outweigh it.", "The gradient at Pd1, Pd2, Pd3, Pd4 and Pt is what is left of large parts that cancel. In our repeats of gradients over 0.3 × 10²¹ V/m² that passed our other checks, our DFT code's and VASP's sizes differed by over a quarter at 3 of 36 sites of Pd.", "At Pd1, Pd2, Pd3, Pd4 and Al, a coarser mesh of k-points may change the gradient by up to a quarter, or by 0.04 × 10²¹ V/m² where it is small."]}, "run_times": {"this_property": ["Our DFT code, r²SCAN single point with electric field gradients (11 atoms, 1,280 k-points): 47 s on 16 vCPUs (Intel Xeon).", "Our DFT code, r²SCAN single point with electric field gradients on a coarser k-mesh as a check (11 atoms, 600 k-points): 46 s on 4 vCPUs (Intel Xeon).", "Our DFT code, r²SCAN single point (11 atoms, 600 k-points): 24 s on 16 vCPUs (AMD EPYC).", "Together these used 22 vCPU-minutes."]}}